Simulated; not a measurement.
{"series": "H that takes the H off one passivated site (at H109, a dangling bond on Ge, backed by two Si and one Ge) in a stack of SiO₂ on relaxed Si₀.₅Ge₀.₅(001), by that H", "what_changes": "that H", "about": "These values are gathered from the members' own records, and the series may have further members that aren't given here. A pair of members is compared in the methods that have both. The methods disagree on it if two put it in opposite orders, each by more than any stated margin, and it's otherwise too close to tell if one is within that margin. Signs are counted likewise. A percentage is null where the mean size is within the margin. Agreement between methods doesn't show that they're right.", "quantities": [{"quantity": "the barrier from the start, in eV", "methods_and_checks": ["Plane-wave PAW DFT, with waves that fade out about a cutoff of 510 eV and end at 561, the one k-point (¼, ¼, ¼) and 0.01 eV of Gaussian smearing. A learned potential proposed each route, and r²SCAN and HSE06 each relaxed its ends and its elastic band, unless a member's note says otherwise. The other hybrids are single points on HSE06's path, and the other functionals on r²SCAN's. Each member has its own lowest route, so the partner atoms can differ, as well as what the series changes. A route has a start and an end. Each is this route's own local minimum, with the reactants or the products side by side, and their lowest form can lie well under it. A site alone was relaxed once from the clean stack's structure, with no search for lower forms. Against 10 measured activation energies of H₂'s reaction with dangling bonds and of the H's loss, with zero-point terms, HSE06 was 0.35 eV off on average (16% of their size). That missed our marks, but beat predicting no change between like cases. The others' mean misses were: HISS 0.36 eV (17%), r²SCAN 0.39 eV (18%). At the Si and Ge of a channel, its barriers counted from H₂ in the gas were on average 0.33 eV too low (21%), and its energies to free an H atom 0.48 eV too high (18%). Some of the measured barriers count from H₂ dissolved in the oxide, which could move that first error by 0.1 eV (6%) either way. Those are all in Si, SiGe, SiC or SiO₂, and no other material's, passivant's or step's energy was checked. For SiO₂ on relaxed Si₀.₅Ge₀.₅(001), the HSE06 barrier for electrons from Si₀.₅Ge₀.₅ into amorphous SiO₂, as a mean over its interfaces, is 0.82 eV (27%) under one laboratory's measurement. "], "members": [{"member": "H in a bond of the channel, with the charge +1", "note": "The step is Ge–H + H in a bond of the channel → bare Ge + H₂, in a cell of charge +1. In r²SCAN another route's start, with the reactants placed otherwise, lies 0.23 eV under this one's, so the barrier from there is that much higher.", "HSE06": 1.39, "HISS": 1.62, "r²SCAN": 1.32}, {"member": "a proton on an anion", "note": "The step is Ge–H + H on an anion → bare Ge + H₂, in a cell of charge +1.", "HSE06": 0.64, "HISS": 0.76, "r²SCAN": 0.51}], "agreement": {"margin": 0.05, "all methods": {"on_each_member's_sign": {"agree": 2, "disagree": 0}, "on_each_pair's_order": {"agree": 1, "disagree": 0}}, "HISS against HSE06": {"on_each_member's_sign": {"agree": 2, "disagree": 0}, "on_each_pair's_order": {"agree": 1, "disagree": 0}, "mean_difference": 0.175, "mean_absolute_difference_as_percent_of_the_mean_size": 17.2, "mean_absolute_difference_in_changes_between_members_as_percent_of_their_mean_size": 14.7}, "r²SCAN against HSE06": {"on_each_member's_sign": {"agree": 2, "disagree": 0}, "on_each_pair's_order": {"agree": 1, "disagree": 0}, "mean_difference": -0.1, "mean_absolute_difference_as_percent_of_the_mean_size": 9.9, "mean_absolute_difference_in_changes_between_members_as_percent_of_their_mean_size": 8.0}}}, {"quantity": "the reverse barrier, in eV", "methods_and_checks": ["Plane-wave PAW DFT, with waves that fade out about a cutoff of 510 eV and end at 561, the one k-point (¼, ¼, ¼) and 0.01 eV of Gaussian smearing. A learned potential proposed each route, and r²SCAN and HSE06 each relaxed its ends and its elastic band, unless a member's note says otherwise. The other hybrids are single points on HSE06's path, and the other functionals on r²SCAN's. Each member has its own lowest route, so the partner atoms can differ, as well as what the series changes. A route has a start and an end. Each is this route's own local minimum, with the reactants or the products side by side, and their lowest form can lie well under it. A site alone was relaxed once from the clean stack's structure, with no search for lower forms. Against 10 measured activation energies of H₂'s reaction with dangling bonds and of the H's loss, with zero-point terms, HSE06 was 0.35 eV off on average (16% of their size). That missed our marks, but beat predicting no change between like cases. The others' mean misses were: HISS 0.36 eV (17%), r²SCAN 0.39 eV (18%). At the Si and Ge of a channel, its barriers counted from H₂ in the gas were on average 0.33 eV too low (21%), and its energies to free an H atom 0.48 eV too high (18%). Some of the measured barriers count from H₂ dissolved in the oxide, which could move that first error by 0.1 eV (6%) either way. Those are all in Si, SiGe, SiC or SiO₂, and no other material's, passivant's or step's energy was checked. For SiO₂ on relaxed Si₀.₅Ge₀.₅(001), the HSE06 barrier for electrons from Si₀.₅Ge₀.₅ into amorphous SiO₂, as a mean over its interfaces, is 0.82 eV (27%) under one laboratory's measurement. "], "members": [{"member": "H in a bond of the channel, with the charge +1", "note": "The step is Ge–H + H in a bond of the channel → bare Ge + H₂, in a cell of charge +1. In r²SCAN another route's start, with the reactants placed otherwise, lies 0.23 eV under this one's, so the barrier from there is that much higher.", "HSE06": 0.7, "HISS": 0.84, "r²SCAN": 0.57}, {"member": "a proton on an anion", "note": "The step is Ge–H + H on an anion → bare Ge + H₂, in a cell of charge +1.", "HSE06": 0.32, "HISS": 0.41, "r²SCAN": 0.27}], "agreement": {"margin": 0.05, "all methods": {"on_each_member's_sign": {"agree": 2, "disagree": 0}, "on_each_pair's_order": {"agree": 1, "disagree": 0}}, "HISS against HSE06": {"on_each_member's_sign": {"agree": 2, "disagree": 0}, "on_each_pair's_order": {"agree": 1, "disagree": 0}, "mean_difference": 0.115, "mean_absolute_difference_as_percent_of_the_mean_size": 22.5, "mean_absolute_difference_in_changes_between_members_as_percent_of_their_mean_size": 13.2}, "r²SCAN against HSE06": {"on_each_member's_sign": {"agree": 2, "disagree": 0}, "on_each_pair's_order": {"agree": 1, "disagree": 0}, "mean_difference": -0.09, "mean_absolute_difference_as_percent_of_the_mean_size": 17.6, "mean_absolute_difference_in_changes_between_members_as_percent_of_their_mean_size": 21.1}}}, {"quantity": "the reaction energy, in eV", "methods_and_checks": ["Plane-wave PAW DFT, with waves that fade out about a cutoff of 510 eV and end at 561, the one k-point (¼, ¼, ¼) and 0.01 eV of Gaussian smearing. A learned potential proposed each route, and r²SCAN and HSE06 each relaxed its ends and its elastic band, unless a member's note says otherwise. The other hybrids are single points on HSE06's path, and the other functionals on r²SCAN's. Each member has its own lowest route, so the partner atoms can differ, as well as what the series changes. A route has a start and an end. Each is this route's own local minimum, with the reactants or the products side by side, and their lowest form can lie well under it. A site alone was relaxed once from the clean stack's structure, with no search for lower forms. Against 10 measured activation energies of H₂'s reaction with dangling bonds and of the H's loss, with zero-point terms, HSE06 was 0.35 eV off on average (16% of their size). That missed our marks, but beat predicting no change between like cases. The others' mean misses were: HISS 0.36 eV (17%), r²SCAN 0.39 eV (18%). At the Si and Ge of a channel, its barriers counted from H₂ in the gas were on average 0.33 eV too low (21%), and its energies to free an H atom 0.48 eV too high (18%). Some of the measured barriers count from H₂ dissolved in the oxide, which could move that first error by 0.1 eV (6%) either way. Those are all in Si, SiGe, SiC or SiO₂, and no other material's, passivant's or step's energy was checked. For SiO₂ on relaxed Si₀.₅Ge₀.₅(001), the HSE06 barrier for electrons from Si₀.₅Ge₀.₅ into amorphous SiO₂, as a mean over its interfaces, is 0.82 eV (27%) under one laboratory's measurement. "], "members": [{"member": "H in a bond of the channel, with the charge +1", "note": "The step is Ge–H + H in a bond of the channel → bare Ge + H₂, in a cell of charge +1. In r²SCAN another route's start, with the reactants placed otherwise, lies 0.23 eV under this one's, so the barrier from there is that much higher.", "HSE06": 0.69, "HISS": 0.78, "r²SCAN": 0.75}, {"member": "a proton on an anion", "note": "The step is Ge–H + H on an anion → bare Ge + H₂, in a cell of charge +1.", "HSE06": 0.33, "HISS": 0.36, "r²SCAN": 0.24}], "agreement": {"margin": 0.05, "all methods": {"on_each_member's_sign": {"agree": 2, "disagree": 0}, "on_each_pair's_order": {"agree": 1, "disagree": 0}}, "HISS against HSE06": {"on_each_member's_sign": {"agree": 2, "disagree": 0}, "on_each_pair's_order": {"agree": 1, "disagree": 0}, "mean_difference": 0.06, "mean_absolute_difference_as_percent_of_the_mean_size": 11.8, "mean_absolute_difference_in_changes_between_members_as_percent_of_their_mean_size": 16.7}, "r²SCAN against HSE06": {"on_each_member's_sign": {"agree": 2, "disagree": 0}, "on_each_pair's_order": {"agree": 1, "disagree": 0}, "mean_difference": -0.015, "mean_absolute_difference_as_percent_of_the_mean_size": 14.7, "mean_absolute_difference_in_changes_between_members_as_percent_of_their_mean_size": 41.7}}}]}